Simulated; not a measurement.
{"formula": "Pb3ZrTi2O9", "space_group": "Cm", "property": "Seebeck coefficient against doping and temperature", "of": {"carriers": "electrons"}, "method": {"name": "Boltzmann equation at a constant relaxation time, on HSE06's bands with spin–orbit coupling, as our own script fitted them to its levels and r²SCAN's", "program": "The DFT code and BoltzTraP2 26.3.1", "known_error": "In our only tests with gaps over 1 eV in r²SCAN, on three oxides and TiCoSb, whose gaps reach 2.2 eV, it fell short of all 14 measured coefficients, typically by a third."}, "notes": ["BoltzTraP2 interpolated the bands from 506 k-points that symmetry leaves distinct, and misses further points near the edges by about 3 meV.", "Each mass is that of one parabolic band with as many electrons and the same conductivity or Seebeck coefficient.", "The values without an axis are for grains of all orientations side by side. In so low a symmetry the axes are the conductivity's principal ones, which are found anew at each doping and temperature.", "While one sign of carrier conducts, the coefficient depends on how the relaxation time changes with energy, and not on its length. The second set of values has scattering in proportion to the density of states, which in doped crystals missed measurements by more, nearly always falling short, and sometimes had the wrong sign.", "The highest power factor is sought among the dopings of 10¹⁷ to 10²¹ per cm³ that give the coefficient the carriers' own sign, and leave the Fermi level within 0.5 eV of the gap.", "Doping only moves the Fermi level in the static crystal's bands, which is crude at 10²¹ per cm³. Phonon drag and polarons are left out, and whether the crystal can be so doped or so heated isn't calculated.", "The remaining notes are on the crystal's structure and ground state.", "The gap in r²SCAN is typically 20 to 30% too narrow, by our tests."], "structure": {"cell": {"a": 10.276, "b": 5.604, "c": 7.035, "beta": 94.12}, "sites": [["Pb", "2a", 0, 0, 0], ["Pb", "2a", 0.3231, 0, 0.6337], ["Pb", "2a", 0.6577, 0, 0.3081], ["Zr", "2a", 0.6818, 0, 0.8039], ["Ti", "2a", 0.0066, 0, 0.4733], ["Ti", "2a", 0.3522, 0, 0.1323], ["O", "2a", 0.2168, 0, 0.275], ["O", "2a", 0.5385, 0, 0.9697], ["O", "2a", 0.8699, 0, 0.6121], ["O", "4b", 0.1232, 0.2377, 0.6052], ["O", "4b", 0.2997, 0.2449, 0.9496], ["O", "4b", 0.4615, 0.2527, 0.2828]], "relaxed_in": "r²SCAN", "starting_structure": "a calculated one from the Alexandria database"}, "values": {"net_doping_per_cm3": [1e+18, 1e+19, 1e+20, 1e+21], "seebeck_coefficient_microvolt_per_K": {"300 K": [-540, -349, -192, -62], "600 K": [-671, -473, -282, -110], "900 K": [-722, -524, -328, -141]}, "seebeck_coefficient_with_scattering_by_density_of_states_microvolt_per_K": {"300 K": [-410, -217, -69, -47], "600 K": [-560, -364, -187, -84], "900 K": [-643, -446, -257, -108]}, "seebeck_coefficient_by_axis_microvolt_per_K": {"best conducting": {"300 K": [-544, -353, -195, -66], "600 K": [-676, -478, -286, -116], "900 K": [-727, -529, -332, -144]}, "second": {"300 K": [-533, -342, -186, -56], "600 K": [-661, -464, -273, -99], "900 K": [-710, -512, -316, -127]}, "third": {"300 K": [-560, -369, -209, -73], "600 K": [-694, -496, -304, -132], "900 K": [-752, -554, -358, -172]}}, "conductivity_over_relaxation_time_1e18_per_ohm_m_s": {"300 K": [0.037, 0.36, 3.1, 25], "600 K": [0.028, 0.28, 2.7, 24], "900 K": [0.025, 0.25, 2.5, 23]}, "conductivity_over_relaxation_time_by_axis_1e18_per_ohm_m_s": {"best conducting": {"300 K": [0.053, 0.51, 4.5, 37], "600 K": [0.042, 0.42, 4.0, 37], "900 K": [0.039, 0.39, 3.8, 36]}, "second": {"300 K": [0.05, 0.48, 4.0, 31], "600 K": [0.036, 0.36, 3.4, 29], "900 K": [0.031, 0.31, 3.0, 26]}, "third": {"300 K": [0.0073, 0.072, 0.66, 6.5], "600 K": [0.0066, 0.066, 0.66, 6.8], "900 K": [0.0068, 0.068, 0.68, 7.1]}}, "fermi_level_above_the_conduction_band_bottom_eV": {"300 K": [-0.09, -0.03, 0.04, 0.18], "600 K": [-0.26, -0.14, -0.01, 0.17], "900 K": [-0.45, -0.27, -0.08, 0.15]}, "conductivity_mass_in_electron_masses": {"300 K": [0.77, 0.79, 0.92, 1.1], "600 K": [1.0, 1.0, 1.0, 1.2], "900 K": [1.1, 1.1, 1.1, 1.2]}, "seebeck_mass_in_electron_masses": {"300 K": [1.4, 1.5, 1.9, 2.1], "600 K": [2.0, 2.0, 2.0, 2.0], "900 K": [2.0, 2.0, 2.0, 1.9]}, "highest_power_factor_over_relaxation_time_1e10_W_per_m_K2_s": {"300 K": 14, "600 K": 32, "900 K": 47}, "doping_at_that_power_factor_per_cm3": {"300 K": 3e+20, "600 K": 5e+20, "900 K": 7e+20}, "seebeck_coefficient_at_that_power_factor_microvolt_per_K": {"300 K": -126, "600 K": -154, "900 K": -168}, "gap_of_these_bands_eV": 3.29}, "ground_state": {"method": "r²SCAN", "program": "dft", "energy_above_hull_meV_per_atom": 20, "magnetic_order": "none"}, "notes_on_the_results": {"notes": ["The bands are r²SCAN's, corrected by a fit to HSE06's own levels at 50 k-points. Near the edges the fit misses a point that is left out of it by about 14 meV, on average.", "The bands have a gap of 3.29 eV, against a gap of 2.46 eV in r²SCAN with spin–orbit coupling.", "Within 0.3 eV of their bottom, the conduction bands have minima at the zone-boundary point k = (1, 0, −0.5) (one valley), at the zone-boundary point k = (1, 0, −0.5) (one valley, 0.05 eV higher) and at Γ (one valley, in one spin–orbit branch, 0.06 eV higher). Here k is in the reciprocal axes of the conventional cell. Valleys with a barrier of under 15 meV between them count as one. Where the coupling parts the spins, a valley that is named for a point may lie beside it."]}, "run_times": {"this_property": ["r²SCAN+SOC single point with band energies, 7 runs (15 atoms, 48 k-points): from 16 s (bands at 8 k-points) to 53 s (bands at 100 k-points) on 16 vCPUs (AMD EPYC), summing to 4.5 min.", "Gaussian-process model of a hybrid's correction to the bands, 4 runs: 3 to 5 s each on 4 vCPUs, summing to 15 s.", "HSE06+SOC single point with band energies, 3 runs (15 atoms, 18 k-points, light settings): from 2.1 min (bands at 12 k-points) to 2.7 min (bands at 18 k-points) on 16 vCPUs (AMD EPYC), summing to 7.3 min.", "BoltzTraP2, band interpolation and Boltzmann transport (15 atoms, 18 bands, 506 irreducible k-points): 10 s on 4 vCPUs (AMD EPYC).", "BoltzTraP2, band interpolation and search for valleys (15 atoms, 18 bands, 506 irreducible k-points): 5 s on 4 vCPUs (Intel Xeon).", "Together these used 3.2 vCPU-hours."]}}